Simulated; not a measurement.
{"formula": "Nb6MoRh", "space_group": "I4/mmm", "property": "plasma frequency and Fermi velocity", "method": {"name": "r²SCAN", "program": "The DFT code and BoltzTraP2 26.3.1", "known_error": "In our tests on 28 metals, its plasma frequencies missed the measured ones by 13% in the median and were mostly too high, most of all in the magnets Fe and FeSn, at 1.7 and 2.6 times the measured."}, "notes": ["BoltzTraP2 interpolated the bands from 338 irreducible k-points. The sums over the Fermi surface are at 300 K, without spin–orbit coupling. The plasma frequency is Drude's, unscreened. All electrons are taken to have one mean free path λ, which isn't calculated. Correlations that make electrons heavier are left out."], "structure": {"cell": {"a": 4.577, "c": 13.074}, "sites": [["Nb", "4e", 0, 0, 0.248], ["Nb", "8g", 0, 0.5, 0.1226], ["Mo", "2a", 0, 0, 0], ["Rh", "2b", 0, 0, 0.5]], "relaxed_in": "r²SCAN", "starting_structure": "a calculated one from the Alexandria database"}, "values": {"plasma_frequency_eV": 5.58, "rms_fermi_velocity_1e5_m_per_s": 5.76, "resistivity_times_mean_free_path_1e-16_ohm_m2": 10.0, "lowest_plasma_frequency_eV": 4.41, "highest_plasma_frequency_eV": 6.08, "resistivity_times_mean_free_path_along_best_axis_1e-16_ohm_m2": 8.45, "resistivity_times_mean_free_path_along_worst_axis_1e-16_ohm_m2": 15.8}, "ground_state": {"method": "r²SCAN", "program": "dft", "energy_above_hull_meV_per_atom": 26, "magnetic_order": "none"}, "notes_on_the_results": {"notes": ["The plasma frequency is 6.08 eV in the ab plane and 4.41 along c, with a root mean square of 5.58. On their own k-mesh, these sums have 0.62 states per eV and atom at the Fermi level.", "The resistivity times λ is 8.45 × 10⁻¹⁶ Ω m² in the ab plane and 15.8 along c, with a harmonic mean of 10.0."]}, "run_times": {"this_property": ["r²SCAN single point with band energies, 2 runs (8 atoms, 400 k-points): 16 s (bands at 65 k-points) and 21 s (bands at 153 k-points) on 4 vCPUs (AMD EPYC).", "r²SCAN single point with band energies, 3 runs (8 atoms, 400 k-points): from 11 s (bands at 338 k-points) to 14 s (bands at 320 k-points) on 16 vCPUs, summing to 36 s.", "BoltzTraP2, band interpolation and Boltzmann transport, 3 runs (8 atoms, 7 bands): from 6 s (65 irreducible k-points) to 10 s (153 irreducible k-points) on 4 vCPUs (AMD EPYC), summing to 22 s.", "Together these used 14 vCPU-minutes."]}}